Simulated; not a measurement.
{"title": "Selective deposition: the packing of a layer of SiMe₃(NMe₂) [(dimethylamino)trimethylsilane] on amorphous TiO₂ with 4.1 OH per nm²", "series": [{"series": "Selective deposition: a layer of SiMe₃(NMe₂) [(dimethylamino)trimethylsilane] on each surface", "what_changes": "the surface"}, {"series": "Selective deposition: a layer of each inhibitor on amorphous TiO₂ with 4.1 OH per nm²", "what_changes": "the inhibitor"}], "layer": "a layer of SiC₃H₉ from SiMe₃(NMe₂), held by Si–O bonds, in place of some of the face's H", "equation": "SiMe₃(NMe₂) + H* → SiC₃H₉* + C₂H₇N", "notation": "A star marks what is bound to the surface.", "method": {"slab": "The slab is a free film of fixed area, which a learned potential quenched from the melt and r²SCAN+rVV10 relaxed. Its lower part is held, and its back is bare. r²SCAN+rVV10 chose the places of three split water molecules on top, and found none of the potential's annealed forms lower. For this record DFT relaxed all but the 47 held atoms of the slab's 117 (Ti₃₆H₆O₇₅), in a periodic cell of 13.00 by 13.00 Å at 120° (1.46 nm²) that is 27.5 Å high.", "dft": "Plane-wave PAW DFT, with a cutoff of 540 eV (around which the plane waves fade out), the Γ point alone, Gaussian smearing of 0.01 eV and a dipole correction. Each gas is one molecule in a box, at the same cutoff. Structures were converged on r²SCAN+rVV10's own forces, nearly always to 0.04 eV/Å, and to 0.1 unless a doubt says otherwise, by our optimiser, in which a learned potential only chooses the next point. Each energy is then a single point with a search for lower electronic states, magnetic ones included. The values in HSE06-D3(BJ), optB88-vdW, rev-vdW-DF2 and ωB97M-V are such single points on r²SCAN+rVV10's structures, and not those methods' own minima or saddles.", "form": "Its form is the product of a first reaction on the clean face: exchange of its NMe₂ with the face's O–H. Our rule on r²SCAN+rVV10's rates picked it as the likeliest to last, of the forms that were calculated.", "search": "Molecules were added one at a time, from 405 starts in all, which the potential PET-MAD (PET-MAD-S 1.6, learned from r²SCAN without spin), with D3(BJ) added, relaxed and ranked. In that search each took the lowest site that was left, and the earlier ones kept theirs, though DFT may have preferred other sites at each coverage. The best were also annealed from 450 K with a second learned potential. At each listed coverage DFT took a few steps from the best few of each search, and relaxed the lowest. A lower packing may exist."}, "known_errors": ["This method's transition states missed our check against measurements: r²SCAN+rVV10 put 18 of 19, mostly of small molecules on silicon and metals, lower against the gas than experiments do, and was off by 0.38 eV on average (76% of their mean size, or 3.7 decades in a rate at 250 °C), and rev-vdW-DF2 by 0.30 eV (59%). A second check judged r²SCAN+rVV10's mean errors by pass marks that we fixed beforehand. Its measurements are mostly of small molecules, and its desorptions mostly of weakly bound ones, near 200 K. The 55 free-energy barriers to desorption from metals were 22% off, mostly too high, which passes, but is no better than guessing one value for all (rev-vdW-DF2 was 30% off, mostly too low, and misses). Without Au and Ag r²SCAN+rVV10's error is 32%, which would miss. The 31 on bare oxides and graphite were 18% off, which passes (rev-vdW-DF2 was 29% off, and misses). The 20 prefactors of desorption were 1.5 decades off, mostly too high, which only just passes, but is no better than guessing one value for all. The 16 free-energy barriers to a first reaction on metals were 26% off, mostly too low, which misses (rev-vdW-DF2 was 26% off, mostly too low, and misses). The 14 free-energy barriers to a layer's decomposition on metals were 51% off, mostly too high, which misses, and is no better than guessing one value for all (rev-vdW-DF2 was 50% off, and misses). The worst was four times too high, in a perfect layer that left its fragments no free site, and 3 more layers gave no value. The 10 chances that a precursor reacts at a collision were 4.2 decades off, too high in 8, which misses, and is no better than guessing one value for all (rev-vdW-DF2 was 4.0 decades off, too high in 8, and misses). About half of those references are our estimates from the dose that saturates a face, whereas the calculation is for its best site. The 12 chances that H₂ or CH₄ reacts at a collision with a metal were 1.6 decades off, too high in 12, which passes (rev-vdW-DF2 was 1.0 decades off, too high in 10, and passes). The 43 full layers' densities were 27% off, which misses. On metals the outcome was right for 42 of 43 molecules that react on heating, and 18 of 27 that leave whole, which misses. Another 5 of its slowest cases hadn't ended. No rate was checked for a precursor of Mo, Ru or Hf, on a native oxide, or for any precursor on a layer.", "Of 30 random early layers that were searched again, twice as hard and from another seed, 28 (nine on conductors) were compared in r²SCAN+rVV10, as the other two had since been given another form. The full layer's count changed in 10 (36%), by one molecule in seven and by two in three, so its density is rough. At the same coverage the mean energy of adding moved by 0.05 eV on average (4% of its mean size), either way. The first molecule's moved by over 0.1 eV in five, and by 0.69 eV (32%) at most.", "This is one patch of 1.5 nm² of one glass, whose sites differ from each other and from other patches'. It has a hollow about 5 Å deep. In r²SCAN+rVV10 its three water molecules gain 1.35, 1.05 and 0.44 eV in turn, so the last is too weakly bound to stay even in moist air, and the second would probably desorb in a hot, dry reactor.", "Every molecule takes one form, that of the first on the clean face, and counts only if it lies about as close to the face as that. Later reactions, such as further bonds to the face or cross-links, are left out, as are the barriers to adding each molecule. The cell holds a whole number of molecules, so the density comes in steps of 0.68 per nm². A real layer has disorder and gaps that so small a cell can't show.", "Energies are electronic ones, extrapolated to no smearing, with no zero-point, thermal or entropy terms and no spin–orbit coupling. They hold for this slab and coverage, and the slab's size wasn't varied for this case.", "These are calculated steps on ideal slabs, and no forecast of whether or where a film grows, even where the methods agree. A rule that we built on such steps called 22 of 50 published cases of selective deposition rightly (44%), where always saying “no selectivity” gets 25."], "coverages": {"about": "An energy of adding is the equation's, for each molecule that was added since the row before, and is negative where that is favourable. Heights are those of each molecule's top atom above the clean face's four highest heavy atoms. The hidden share and the widest opening (a circle's diameter) are of the molecules' van der Waals spheres, seen from straight above. The spacing is the mean distance to the nearest molecule's foot. Charges are Bader's, for each molecule's largest fragment. All but the energies are r²SCAN+rVV10's.", "in_order": [{"molecules": 0, "per_nm2": 0.0, "protons_on_the_face": {"O–H": 6}, "dipole_e_Å": 0.3, "levels_from_the_vacuum_eV": {"highest_filled": -7.82, "lowest_empty": -4.6}}, {"molecules": 1, "per_nm2": 0.7, "energy_of_adding_eV": {"r²SCAN+rVV10": -1.23, "rev-vdW-DF2": -1.14, "optB88-vdW": -1.32, "HSE06-D3(BJ)": -1.38, "ωB97M-V": -1.24}, "bonds_to_the_face": {"Si–O": {"for_each_molecule": 1.0, "mean_Å": 1.66}}, "heights_Å": [2.7], "spacing_Å": 13.0, "hidden_share": 0.19, "widest_opening_Å": 9.1, "charge_e": 0.88, "protons_on_the_face": {"O–H": 5}, "dipole_e_Å": 0.43, "levels_from_the_vacuum_eV": {"highest_filled": -7.31, "lowest_empty": -4.43}}, {"molecules": 2, "per_nm2": 1.4, "bonds_to_the_face": {"Si–O": {"for_each_molecule": 1.0, "mean_Å": 1.67}}, "heights_Å": [2.3, 3.4], "spacing_Å": 5.5, "hidden_share": 0.42, "widest_opening_Å": 6.4, "charge_e": 0.88, "protons_on_the_face": {"O–H": 4}, "dipole_e_Å": 0.64, "levels_from_the_vacuum_eV": {"highest_filled": -7.06, "lowest_empty": -4.17}}, {"molecules": 3, "per_nm2": 2.0, "bonds_to_the_face": {"Si–O": {"for_each_molecule": 1.0, "mean_Å": 1.66}}, "heights_Å": [2.3, 3.4, 3.7], "spacing_Å": 5.7, "hidden_share": 0.59, "widest_opening_Å": 5.5, "charge_e": 0.87, "protons_on_the_face": {"O–H": 3}, "dipole_e_Å": 0.8, "levels_from_the_vacuum_eV": {"highest_filled": -6.86, "lowest_empty": -3.98}}, {"molecules": 4, "per_nm2": 2.7, "bonds_to_the_face": {"Si–O": {"for_each_molecule": 1.0, "mean_Å": 1.67}}, "heights_Å": [2.3, 2.6, 3.4, 4.8], "spacing_Å": 5.0, "hidden_share": 0.77, "widest_opening_Å": 3.0, "charge_e": 0.86, "protons_on_the_face": {"O–H": 2}, "dipole_e_Å": 1.05, "levels_from_the_vacuum_eV": {"highest_filled": -6.65, "lowest_empty": -3.61}}, {"molecules": 5, "per_nm2": 3.4, "is": "the full layer", "bonds_to_the_face": {"Si–O": {"for_each_molecule": 1.0, "mean_Å": 1.67}}, "heights_Å": [2.3, 2.5, 3.4, 4.6, 4.8], "spacing_Å": 4.5, "hidden_share": 0.91, "widest_opening_Å": 1.5, "charge_e": 0.86, "protons_on_the_face": {"O–H": 1}, "dipole_e_Å": 1.07, "levels_from_the_vacuum_eV": {"highest_filled": -6.63, "lowest_empty": -3.6}}]}, "full_layer": {"criterion": "By our own criterion the layer is full once further molecules would each gain over 0.7 eV less than the first, on average. That is, roughly and within bounds of our own, how much more weakly a molecule could bind and still be taken up and stay at 200 °C.", "molecules": 5, "per_nm2": 3.4, "beyond": "The search saw no open site left of the sort that this form needs.", "count_by_each_method_among_the_listed_coverages": {"r²SCAN+rVV10": 5, "rev-vdW-DF2": 5, "optB88-vdW": 5, "HSE06-D3(BJ)": 5, "ωB97M-V": 5}}, "values": [{"quantity": "the energy of adding the first molecule", "eV": {"r²SCAN+rVV10": -1.23, "rev-vdW-DF2": -1.14, "optB88-vdW": -1.32, "HSE06-D3(BJ)": -1.38, "ωB97M-V": -1.24}, "agreement": "The slab's 5 methods with dispersion agree on the sign, and span 0.24 eV, or 20% of r²SCAN+rVV10's value."}, {"quantity": "the mean energy of adding a molecule, up to the full layer", "eV": {"r²SCAN+rVV10": -1.0, "rev-vdW-DF2": -0.95, "optB88-vdW": -1.13, "HSE06-D3(BJ)": -1.16, "ωB97M-V": -1.06}, "agreement": "The slab's 5 methods with dispersion agree on the sign, and span 0.21 eV, or 21% of r²SCAN+rVV10's value."}], "structure": {"about": "The full layer as r²SCAN+rVV10 relaxed it, in Å, without the hydrogens on carbon. The vacuum lies along +z.", "cell_in_the_plane": [[13.0, 0.0], [-6.5, 11.26]], "molecules": ["Si 6.86 11.40 16.81; C 7.08 13.23 16.98; C 6.13 10.72 18.38; C 8.52 10.62 16.50", "Si 4.76 7.12 19.60; C 3.61 8.57 19.79; C 3.87 5.67 20.37; C 6.40 7.37 20.45", "Si -0.82 8.94 18.40; C 0.07 7.30 18.61; C 0.22 10.34 19.06; C -2.47 8.90 19.27", "Si 10.35 3.47 19.47; C 12.15 3.56 19.96; C 9.79 5.08 18.74; C 9.32 2.99 20.95", "Si 5.14 3.28 17.06; C 3.45 3.98 17.39; C 5.04 1.52 16.47; C 6.16 3.42 18.61"], "atoms_of_the_face_that_they_are_bonded_to": "O 5.77 11.07 15.58; O 5.80 4.18 15.77; O 5.09 6.85 17.99; O 10.18 2.27 18.33; O -1.07 9.15 16.79"}, "run_times": ["search for a layer's packing with the learned potential PET-MAD and D3(BJ), 6 runs (130 to 195 atoms): 4 to 546 s each on 32 vCPUs (AMD EPYC, Intel Xeon).", "r²SCAN+rVV10 relaxation, with the learned potential PET-MAD choosing the steps, 3 runs (117 to 165 atoms): 26 to 101 s each on 16 vCPUs (AMD EPYC).", "r²SCAN+rVV10 single point, with a search for lower electronic states, 8 runs (117 to 177 atoms): 105 to 205 s each on 16 vCPUs (AMD EPYC, Intel Xeon).", "anneals by molecular dynamics, and relaxations with a learned potential, and not DFT, 5 runs (129 to 177 atoms): 92 to 164 s each on one shared H100.", "r²SCAN+rVV10 start of a relaxation, with the learned potential PET-MAD choosing the steps, 25 runs (129 to 177 atoms): 47 to 219 s each on 16 vCPUs (AMD EPYC, Intel Xeon).", "r²SCAN+rVV10 relaxation of a molecule in the DFT code, with the learned potential PET-MAD choosing the steps, 2 runs (10 to 22 atoms): 28 to 44 s each on 8 vCPUs (AMD EPYC).", "r²SCAN+rVV10 single point of a molecule in the DFT code, with a search for lower electronic states, 2 runs (10 to 22 atoms): 27 to 49 s each on 8 vCPUs (AMD EPYC).", "search for a layer's weakest molecule with the learned potential PET-MAD and D3(BJ) (182 atoms): 121 s on 16 vCPUs (AMD EPYC).", "rev-vdW-DF2 single point, with a search for lower electronic states, 6 runs (117 to 177 atoms): 60 to 85 s each on 16 vCPUs (AMD EPYC).", "optB88-vdW single point, with a search for lower electronic states, 6 runs (117 to 177 atoms): 58 to 96 s each on 16 vCPUs (AMD EPYC, Intel Xeon).", "HSE06-D3(BJ) single point, with a search for lower electronic states (117 atoms): 22 s on one H100.", "ωB97M-V single point, with a search for lower electronic states (117 atoms): 38 s on one H200.", "HSE06-D3(BJ) single point, with a search for lower electronic states, 5 runs (129 to 177 atoms): 417 to 663 s each on 16 vCPUs (AMD EPYC).", "ωB97M-V single point, with a search for lower electronic states, 5 runs (129 to 177 atoms): 1,766 to 2,409 s each on 16 vCPUs (AMD EPYC).", "rev-vdW-DF2 single point of a molecule in the DFT code, with a search for lower electronic states, 2 runs (10 to 22 atoms): 26 s each on 8 vCPUs (AMD EPYC).", "optB88-vdW single point of a molecule in the DFT code, with a search for lower electronic states, 2 runs (10 to 22 atoms): 25 to 28 s each on 8 vCPUs (AMD EPYC).", "HSE06-D3(BJ) single point of a molecule in the DFT code, with a search for lower electronic states (22 atoms): 11 s on one H200.", "ωB97M-V single point of a molecule in the DFT code, with a search for lower electronic states (22 atoms): 22 s on one H200.", "HSE06-D3(BJ) single point of a molecule in the DFT code, with a search for lower electronic states (10 atoms): 22 s on 8 vCPUs (AMD EPYC).", "ωB97M-V single point of a molecule in the DFT code, with a search for lower electronic states (10 atoms): 74 s on 8 vCPUs (AMD EPYC)."]}